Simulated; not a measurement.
{"formula": "RbCu2SbBr6", "space_group": "R-3", "property": "refractive index and optical absorption", "method": {"name": "r²SCAN+rVV10 by independent particles, moved to HSE06's gap, without excitons, local fields, phonons or spin–orbit coupling", "program": "dft", "known_error": "In our tests on 54 crystals with direct gaps over 1.2 eV, it missed the refractive index measured below the gap by 3% on average, while Abbe numbers were about a quarter too high, and absorption near the edge was often only half the measured."}, "notes": ["If p, d or f levels of Sb form a band edge, spin–orbit coupling mixes them, which can shrink the spread between polarisations.", "The onsets share the error of HSE06's gap. In our tests on 80 compounds of Cu or Ag, HSE06 missed the measured gap by 0.35 eV on average, and was usually too narrow.", "Coordinates of k are in the reciprocal axes of the conventional cell.", "The remaining notes are on the crystal's structure and ground state.", "r²SCAN binds monovalent Cu in halides too weakly against divalent Cu and the metal, by 0.3 to 0.5 eV for each Cu atom in our tests against measurement. So it makes the real CuCl, CuBr and CuI unstable, and halides with less Cu too stable.", "r²SCAN+rVV10 puts Cu's and Ag's filled d levels too high, so such a compound's gap is typically 1 to 2 eV too narrow, and can close.", "With spin–orbit coupling a gap in r²SCAN+rVV10 is usually too narrow, so it needn't be nearer the real one than the gap without."], "caution": "Some of these results are doubtful; see the notes after them.", "values": {"refractive_index_at_long_wavelengths": 2.02, "electronic_permittivity": 4.1, "refractive_index_at_589_nm": 2.16, "refractive_index_at_589_nm_by_polarisation": {"across c": 2.23, "along c": 1.99}, "birefringence_at_long_wavelengths": 0.181, "birefringence_at_589_nm": 0.245, "abbe_number": 8.9, "onset_of_direct_absorption_at_1_per_μm_eV": 3.19, "onset_above_band_gap_eV": 0.19, "onset_of_direct_absorption_at_10_per_μm_eV": 3.37, "direct_absorption_at_589_nm_per_μm": 0, "efficiency_of_an_ideal_solar_cell_0.5_μm_thick_by_direct_absorption_percent": 2.6}, "structure": {"cell": {"a": 7.096, "c": 23.496}, "sites": [["Rb", "3a", 0, 0, 0], ["Cu", "6c", 0, 0, 0.2258], ["Sb", "3b", 0, 0, 0.5], ["Br", "18f", 0.0013, 0.3452, 0.0982]], "relaxed_in": "r²SCAN+rVV10", "starting_structure": "a calculated one from the Alexandria database"}, "ground_state": {"method": "r²SCAN+rVV10", "program": "dft", "energy_above_hull_meV_per_atom": 89, "magnetic_order": "none"}, "notes_on_the_results": {"notes": ["Every transition is moved up by 1.14 eV, which makes the least direct gap 3.19 eV, as in HSE06. The band gap in HSE06 is 3.00 eV, and without phonons nothing is absorbed between the two.", "The transition across r²SCAN+rVV10's least direct gap, at the zone-boundary point k = (0, 0, 1.5), is allowed: its Kane energy 2|p|²/m is 1.35 eV, as a mean over polarisations (2.0 across c and 0.00 along c). That is summed over the 2 transitions within about 0.03 eV of the lowest.", "Some polarisation reaches 1 per μm at 3.19 eV, and at 3.37 eV all of them do, a spread of 0.18 eV. By axis, it is first reached at 3.19 eV across c and 3.37 eV along c.", "Up to 10 eV, the mean ε₂, smoothed by 0.1 eV, has peaks of 6.3 at 3.7 eV, 3.7 at 5.3 eV, 6.5 at 6.9 eV and 3.6 at 9.0 eV.", "Sunlight (AM1.5G) offers 1.8 mA/cm² above the band gap of 3.00 eV, of which a film 500 nm thick on a mirror, with no reflection at its front, absorbs 1.1 by direct transitions. With only the radiative loss of a perfect absorber with that gap, a film's efficiency would be 2.6%.", "Spin–orbit coupling, which is left out, narrows the least direct gap by 0.18 eV, and may move the onsets by as much."]}, "run_times": {"this_property": ["HSE06 single point with band energies (10 atoms, 32 k-points, bands at 2 k-points): 22 s on 16 vCPUs (AMD EPYC).", "r²SCAN+rVV10 single point with independent-particle optics (10 atoms, 4×4×4 k-mesh, 111 bands, k·p interpolation between the k-points): 61 s on 4 vCPUs (Intel Xeon).", "r²SCAN+rVV10 single point with independent-particle optics (10 atoms, 4×4×4 k-mesh, 1 k-point for the optics, 21 empty bands): 49 s on 4 vCPUs (Intel Xeon).", "Together these used 13 vCPU-minutes."]}}